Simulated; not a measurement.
{"formula": "Bi12SiO20", "space_group": "I23", "property": "shifts of the vibrations at Γ with pressure", "method": {"name": "harmonic modes at Γ, from force constants by perturbation theory in r²SCAN, in cells with 2% less and more volume, with the shape and atoms relaxed", "program": "The DFT code, with our own scripts for the modes and their slopes", "known_error": "In our tests on 14 insulators without moments, half of 62 measured slopes, all under 10 cm⁻¹ per GPa, were met within 0.4, and nine in ten within 1.1."}, "notes": ["A Grüneisen parameter is −d ln ν/d ln V, and a slope is that times the frequency over the bulk modulus, both at zero pressure and 0 K.", "Under 50 cm⁻¹ neither a Grüneisen parameter nor a slope counts as a value, since a small error in the forces can change them much.", "In our tests, two codes' Grüneisen parameters differed by up to 0.15 for lines above 170 cm⁻¹, and mostly by up to 0.4 for those from 90 to 150, and none under 90 was compared. For a line near 90 cm⁻¹ that pressure softens fast, they were −5.9 and −4.4.", "Polar modes are taken at their transverse frequencies.", "The vibrations are calculated without spin–orbit coupling, which can shift them with such heavy atoms.", "The remaining notes are on the crystal's structure and ground state.", "With spin–orbit coupling a gap in r²SCAN is usually too narrow, so it needn't be nearer the real one than the gap without."], "caution": "The crystal's structure or ground state is in some doubt; see the notes after the results.", "values": {"highest_mode_slope_cm-1_per_GPa": 7.1, "highest_mode_gruneisen_parameter": 0.55, "least_gruneisen_parameter_of_modes_from_50_cm-1": 0.1, "modes": [{"frequency_cm-1": 42, "symmetry": "T", "allowed_in": "Raman and infrared", "gruneisen_parameter": null, "slope_cm-1_per_GPa": null, "kinetic_energy_and_motion": "Bi 92%"}, {"frequency_cm-1": 48, "symmetry": "T", "allowed_in": "Raman and infrared", "gruneisen_parameter": null, "slope_cm-1_per_GPa": null, "kinetic_energy_and_motion": "Bi 91%"}, {"frequency_cm-1": 56, "symmetry": "T", "allowed_in": "Raman and infrared", "gruneisen_parameter": 1.8, "slope_cm-1_per_GPa": 1.6, "kinetic_energy_and_motion": "Bi 94%"}, {"frequency_cm-1": 66, "symmetry": "A", "allowed_in": "Raman", "gruneisen_parameter": 1.5, "slope_cm-1_per_GPa": 1.6, "kinetic_energy_and_motion": "Bi 91%"}, {"frequency_cm-1": 66, "symmetry": "E", "allowed_in": "Raman", "gruneisen_parameter": 2.0, "slope_cm-1_per_GPa": 2.1, "kinetic_energy_and_motion": "Bi 97%"}, {"frequency_cm-1": 87, "symmetry": "E", "allowed_in": "Raman", "gruneisen_parameter": 1.3, "slope_cm-1_per_GPa": 1.8, "kinetic_energy_and_motion": "Bi 94%"}, {"frequency_cm-1": 87, "symmetry": "T", "allowed_in": "Raman and infrared", "gruneisen_parameter": 1.5, "slope_cm-1_per_GPa": 2.0, "kinetic_energy_and_motion": "Bi 92%"}, {"frequency_cm-1": 91, "symmetry": "A", "allowed_in": "Raman", "gruneisen_parameter": 0.8, "slope_cm-1_per_GPa": 1.1, "kinetic_energy_and_motion": "Bi 81%, O 19%"}, {"frequency_cm-1": 97, "symmetry": "T", "allowed_in": "Raman and infrared", "gruneisen_parameter": 2.4, "slope_cm-1_per_GPa": 3.7, "kinetic_energy_and_motion": "Bi 81%, O 17%"}, {"frequency_cm-1": 103, "symmetry": "T", "allowed_in": "Raman and infrared", "gruneisen_parameter": 0.8, "slope_cm-1_per_GPa": 1.2, "kinetic_energy_and_motion": "Bi 68%, O 28%"}, {"frequency_cm-1": 113, "symmetry": "T", "allowed_in": "Raman and infrared", "gruneisen_parameter": 0.8, "slope_cm-1_per_GPa": 1.4, "kinetic_energy_and_motion": "Bi 90%"}, {"frequency_cm-1": 129, "symmetry": "T", "allowed_in": "Raman and infrared", "gruneisen_parameter": 1.5, "slope_cm-1_per_GPa": 2.9, "kinetic_energy_and_motion": "O 49%, Bi 42%"}, {"frequency_cm-1": 130, "symmetry": "E", "allowed_in": "Raman", "gruneisen_parameter": 0.9, "slope_cm-1_per_GPa": 1.9, "kinetic_energy_and_motion": "Bi 92%"}, {"frequency_cm-1": 131, "symmetry": "T", "allowed_in": "Raman and infrared", "gruneisen_parameter": 1.6, "slope_cm-1_per_GPa": 3.2, "kinetic_energy_and_motion": "Bi 74%, O 22%"}, {"frequency_cm-1": 145, "symmetry": "A", "allowed_in": "Raman", "gruneisen_parameter": 1.5, "slope_cm-1_per_GPa": 3.5, "kinetic_energy_and_motion": "Bi 78%, O 22%"}, {"frequency_cm-1": 166, "symmetry": "T", "allowed_in": "Raman and infrared", "gruneisen_parameter": 2.0, "slope_cm-1_per_GPa": 5.2, "kinetic_energy_and_motion": "O 77%, Bi 23%; turns SiO₄ groups"}, {"frequency_cm-1": 166, "symmetry": "A", "allowed_in": "Raman", "gruneisen_parameter": 1.1, "slope_cm-1_per_GPa": 2.9, "kinetic_energy_and_motion": "O 73%, Bi 27%"}, {"frequency_cm-1": 190, "symmetry": "T", "allowed_in": "Raman and infrared", "gruneisen_parameter": 1.66, "slope_cm-1_per_GPa": 4.9, "kinetic_energy_and_motion": "O 94%"}, {"frequency_cm-1": 207, "symmetry": "T", "allowed_in": "Raman and infrared", "gruneisen_parameter": 0.64, "slope_cm-1_per_GPa": 2.1, "kinetic_energy_and_motion": "O 85%"}, {"frequency_cm-1": 234, "symmetry": "T", "allowed_in": "Raman and infrared", "gruneisen_parameter": 0.97, "slope_cm-1_per_GPa": 3.5, "kinetic_energy_and_motion": "O 95%"}, {"frequency_cm-1": 250, "symmetry": "E", "allowed_in": "Raman", "gruneisen_parameter": 0.99, "slope_cm-1_per_GPa": 3.9, "kinetic_energy_and_motion": "O 95%"}, {"frequency_cm-1": 282, "symmetry": "A", "allowed_in": "Raman", "gruneisen_parameter": 0.37, "slope_cm-1_per_GPa": 1.6, "kinetic_energy_and_motion": "O 87%"}, {"frequency_cm-1": 285, "symmetry": "T", "allowed_in": "Raman and infrared", "gruneisen_parameter": 0.77, "slope_cm-1_per_GPa": 3.4, "kinetic_energy_and_motion": "O 94%"}, {"frequency_cm-1": 316, "symmetry": "T", "allowed_in": "Raman and infrared", "gruneisen_parameter": 0.82, "slope_cm-1_per_GPa": 4.0, "kinetic_energy_and_motion": "O 87%; stretches Bi–O"}, {"frequency_cm-1": 330, "symmetry": "E", "allowed_in": "Raman", "gruneisen_parameter": 0.61, "slope_cm-1_per_GPa": 3.1, "kinetic_energy_and_motion": "O 98%"}, {"frequency_cm-1": 332, "symmetry": "A", "allowed_in": "Raman", "gruneisen_parameter": 0.84, "slope_cm-1_per_GPa": 4.3, "kinetic_energy_and_motion": "O 93%; stretches Bi–O"}, {"frequency_cm-1": 357, "symmetry": "T", "allowed_in": "Raman and infrared", "gruneisen_parameter": 0.73, "slope_cm-1_per_GPa": 4.1, "kinetic_energy_and_motion": "O 94%; stretches Bi–O"}, {"frequency_cm-1": 368, "symmetry": "T", "allowed_in": "Raman and infrared", "gruneisen_parameter": 0.64, "slope_cm-1_per_GPa": 3.7, "kinetic_energy_and_motion": "O 94%; stretches Bi–O"}, {"frequency_cm-1": 369, "symmetry": "E", "allowed_in": "Raman", "gruneisen_parameter": 0.75, "slope_cm-1_per_GPa": 4.3, "kinetic_energy_and_motion": "O 96%; stretches Bi–O"}, {"frequency_cm-1": 460, "symmetry": "E", "allowed_in": "Raman", "gruneisen_parameter": 0.83, "slope_cm-1_per_GPa": 5.9, "kinetic_energy_and_motion": "O 98%; stretches Bi–O"}, {"frequency_cm-1": 460, "symmetry": "T", "allowed_in": "Raman and infrared", "gruneisen_parameter": 0.44, "slope_cm-1_per_GPa": 3.1, "kinetic_energy_and_motion": "O 93%; stretches Bi–O"}, {"frequency_cm-1": 467, "symmetry": "T", "allowed_in": "Raman and infrared", "gruneisen_parameter": 0.41, "slope_cm-1_per_GPa": 2.9, "kinetic_energy_and_motion": "O 84%; bends SiO₄ groups"}, {"frequency_cm-1": 494, "symmetry": "T", "allowed_in": "Raman and infrared", "gruneisen_parameter": 0.41, "slope_cm-1_per_GPa": 3.1, "kinetic_energy_and_motion": "O 93%; stretches Bi–O"}, {"frequency_cm-1": 528, "symmetry": "T", "allowed_in": "Raman and infrared", "gruneisen_parameter": 0.37, "slope_cm-1_per_GPa": 3.0, "kinetic_energy_and_motion": "O 97%; stretches Bi–O"}, {"frequency_cm-1": 554, "symmetry": "A", "allowed_in": "Raman", "gruneisen_parameter": 0.28, "slope_cm-1_per_GPa": 2.4, "kinetic_energy_and_motion": "O 97%; stretches Bi–O"}, {"frequency_cm-1": 575, "symmetry": "T", "allowed_in": "Raman and infrared", "gruneisen_parameter": 0.1, "slope_cm-1_per_GPa": 0.9, "kinetic_energy_and_motion": "O 96%; stretches Bi–O"}, {"frequency_cm-1": 611, "symmetry": "T", "allowed_in": "Raman and infrared", "gruneisen_parameter": 0.14, "slope_cm-1_per_GPa": 1.3, "kinetic_energy_and_motion": "O 96%; stretches Bi–O"}, {"frequency_cm-1": 629, "symmetry": "E", "allowed_in": "Raman", "gruneisen_parameter": 0.19, "slope_cm-1_per_GPa": 1.9, "kinetic_energy_and_motion": "O 97%; stretches Bi–O"}, {"frequency_cm-1": 782, "symmetry": "A", "allowed_in": "Raman", "gruneisen_parameter": 0.49, "slope_cm-1_per_GPa": 6.0, "kinetic_energy_and_motion": "O 100%; stretches Si–O symmetrically"}, {"frequency_cm-1": 835, "symmetry": "T", "allowed_in": "Raman and infrared", "gruneisen_parameter": 0.55, "slope_cm-1_per_GPa": 7.1, "kinetic_energy_and_motion": "O 54%, Si 46%; stretches Si–O antisymmetrically"}], "bulk_modulus_GPa": 64}, "measured": ["The measured highest infrared-active phonon that isn't an LO mode is 822 cm⁻¹, at 90 K, by infrared spectroscopy (quoted by Arenas et al., Physical Review B, 2015).", "A measured frequency includes anharmonicity, which a harmonic one leaves out, and a mode that the measurement doesn't see can lie higher.", "Measured: bulk modulus 63 GPa (powder, synchrotron X-ray diffraction under pressure)."], "structure": {"cell": {"a": 10.147}, "sites": [["Bi", "24f", 0.0162, 0.1759, 0.3178], ["Si", "2a", 0, 0, 0], ["O", "8c", 0.1972, 0.1972, 0.1972], ["O", "8c", 0.4061, 0.4061, 0.4061], ["O", "24f", 0.0136, 0.3667, 0.7503]], "relaxed_in": "r²SCAN", "starting_structure": "a measured one from the Crystallography Open Database"}, "ground_state": {"method": "r²SCAN", "program": "dft", "energy_above_hull_meV_per_atom": 0, "magnetic_order": "none"}, "notes_on_the_results": {"notes": ["A separate calculation of its harmonic spectrum, by frozen waves, found no imaginary mode at its own wavevectors.", "The remaining notes are on the crystal's structure and ground state.", "The ground state's band edges weren't searched for again with spin–orbit coupling, so its gap with that may be too wide.", "Without spin–orbit coupling, a wide gap in r²SCAN of an oxide of Bi is typically within about 10% of the measured edge of absorption."]}, "run_times": {"this_property": ["r²SCAN relaxation in a fixed cell, 3 runs (33 atoms, 5×5×5 k-mesh): from 29 s (1 step) to 75 s (6 steps) on 16 vCPUs (AMD EPYC), summing to 2.9 min.", "r²SCAN DFPT Γ-point phonons with their ground state, 3 runs (33 atoms, 3×3×3 k-mesh): 2.3 to 3.4 min each on 16 vCPUs (AMD EPYC), summing to 8.3 min.", "Together these used 3.0 vCPU-hours."]}}